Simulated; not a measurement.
{"formula": "ScGe", "space_group": "I4_1/amd", "property": "phonon-limited electrical resistivity", "method": {"name": "Harmonic phonons and their coupling to the electrons by linear response in r²SCAN, without spin–orbit coupling, and then the Boltzmann equation, whose result our own script scales to the converged plasma energy", "program": "dft", "known_error": "In our tests it gave 0.35 to 1.6 times the measured resistivities of 37 compounds, and typically 0.85 times."}, "notes": ["The mesh of phonons stands for a supercell 12 Å wide. The electrons' smearing of 0.4 eV, with which the phonons were calculated, can hide a weak charge-density wave. For the sums over the Fermi surface, the phonons and their coupling were interpolated onto a much denser mesh.", "The resistivity that is given without an axis is the inverse of the conductivity's mean over directions, the mean free path is a mean too, and the plasma energy a root mean square.", "Spin fluctuations are left out, and if they are strong here they would add to the resistivity.", "In our tests on 20 superconductors, λ in r²SCAN was typically 1.5 times the value inferred from experiment."], "caution": "Some of these results are doubtful; see the notes after them.", "structure": {"origin_choice": 2, "cell": {"a": 3.887, "c": 20.197}, "sites": [["Sc", "8e", 0, 0.25, 0.0685], ["Ge", "8e", 0, 0.25, 0.2053]], "relaxed_in": "r²SCAN", "starting_structure": "a calculated one from the Alexandria database"}, "values": {"resistivity_300K_microohm_cm": 59, "resistivity_by_axis_300K_microohm_cm": {"a": 48, "c": 100}, "resistivity_rise_300K_percent_per_K": 0.37, "resistivity_77K_microohm_cm": 7.6, "resistivity_of_8nm_wire_along_best_of_three_axes_300K_microohm_cm": 65, "current_weighted_mean_free_path_300K_nm": 3.5, "drude_lifetime_300K_fs": 9.6, "electronic_thermal_conductivity_by_wiedemann_franz_300K_W_per_m_K": 12, "plasma_energy_eV": 3.0, "plasma_energy_by_axis_eV": {"a": 3.3, "c": 2.1}, "root_mean_square_fermi_speed_1e6_m_per_s": 0.29, "states_of_both_spins_at_fermi_level_per_eV_per_atom": 0.76, "electron_phonon_coupling_lambda": 0.42, "transport_electron_phonon_coupling": 0.46, "phonon_energy_below_which_half_of_the_transport_coupling_lies_meV": 21, "phonon_energy_below_which_half_of_the_resistivity_at_77K_lies_meV": 17}, "ground_state": {"method": "r²SCAN", "program": "dft", "energy_above_hull_meV_per_atom": 24, "magnetic_order": "none"}, "notes_on_the_results": {"notes": ["In μΩ cm, the resistivity is 1207 times the transport coupling, λ_tr, over the square of the plasma energy in eV, times 0.94 for how fully 300 K excites the phonons, and times 0.98 for the rest: the current favours the states that scatter least, and the bands change within kT of the Fermi level. The rise with temperature and the value at 77 K are by Ziman's formula, which at 77 K lay 10 to 80% above the full Boltzmann equation in our tests.", "The wire is a square one along a, the best of three directions at right angles, whose walls scatter every electron diffusely. Wires in other directions may differ: in our two tests on cubic metals, they gave up to 7% more in NiAl, and about twice as much in ReO₃.", "The mean free path isn't scaled to the converged plasma energy, and its convergence with the mesh for the Fermi surface wasn't checked. With an eighth of the points on the mesh for the Fermi surface, the resistivity comes out within 1%, and the wire's differs by under 1%. The full mesh's density of states is within 3% of the converged one. The phonons' own mesh wasn't refined. The phonons were calculated directly at none of the wavevectors that would double the primitive cell, so an instability there could be missed.", "The remaining notes are on the crystal's structure and ground state.", "The crystal lies 24 meV per atom above another structure of this formula, one from the Materials Project in space group Cmcm."]}, "run_times": {"this_property": ["r²SCAN single point, 2 runs (8 atoms): 7 s (72 k-points) and 20 s (675 k-points) on 4 vCPUs (Intel Xeon).", "r²SCAN relaxation (8 atoms, 256 k-points, 2 steps): 15 s on 4 vCPUs (Intel Xeon).", "r²SCAN DFPT electron–phonon coupling with its ground state, Boltzmann resistivity and Eliashberg equations (8 atoms, 243 k-points, 9-point q-mesh, 4,608-point fine k- and q-mesh): 14 min on 60 vCPUs (AMD EPYC).", "Together these used 14 vCPU-hours."]}}